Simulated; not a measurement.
{"formula": "Ca2PdGa12", "space_group": "P4/mmm", "property": "electric field gradients and quadrupole couplings", "method": {"name": "r²SCAN", "program": "dft", "known_error": "In our tests on 74 crystals, 83 quadrupole couplings of various elements lay typically 10% from the measured ones, and within 25% four times in five, though small ones can be far off."}, "notes": ["The gradients are for atoms at rest. Vzz is the tensor's principal value of largest size. A coupling is the size of eQVzz/h, for the isotope's tabulated quadrupole moment Q (Stone, IAEA, INDC(NDS)-0833, 2021). A site's number counts its element's sites in the structure's order."], "caution": "Some of these results are doubtful; see the notes after them.", "values": {"sites": {"Ca": {"Vzz_1e21_V_per_m2": 0.69, "asymmetry": 0.0, "isotope": "43Ca", "quadrupole_coupling_size_MHz": 0.676, "highest_NQR_line_MHz": 0.145}, "Pd": {"Vzz_1e21_V_per_m2": null}, "Ga1": {"Vzz_1e21_V_per_m2": -1.56, "asymmetry": 0.0, "Vzz_axis": "along c (towards a neighbouring Ga)", "isotope": "69Ga", "quadrupole_coupling_size_MHz": 6.43, "highest_NQR_line_MHz": 3.22}, "Ga2": {"Vzz_1e21_V_per_m2": -2.19, "asymmetry": 0.0, "Vzz_axis": "along c (towards a neighbouring Ga)", "isotope": "69Ga", "quadrupole_coupling_size_MHz": 9.07, "highest_NQR_line_MHz": 4.54}, "Ga3": {"Vzz_1e21_V_per_m2": 5.14, "asymmetry": 0.18, "Vzz_axis": "at right angles to c", "isotope": "69Ga", "quadrupole_coupling_size_MHz": 21.3, "highest_NQR_line_MHz": 10.7}, "Ga4": {"Vzz_1e21_V_per_m2": -8.26, "asymmetry": 0.87, "Vzz_axis": "along c (towards a neighbouring Ga)", "isotope": "69Ga", "quadrupole_coupling_size_MHz": 34.2, "highest_NQR_line_MHz": 19.1}}}, "structure": {"cell": {"a": 4.263, "c": 15.897}, "sites": [["Ca", "2g", 0, 0, 0.2482], ["Pd", "1a", 0, 0, 0], ["Ga", "2h", 0.5, 0.5, 0.182], ["Ga", "2h", 0.5, 0.5, 0.3353], ["Ga", "4i", 0, 0.5, 0.089], ["Ga", "4i", 0, 0.5, 0.4228]], "relaxed_in": "r²SCAN", "starting_structure": "a calculated one from the Alexandria database"}, "ground_state": {"method": "r²SCAN", "program": "dft", "energy_above_hull_meV_per_atom": 4, "magnetic_order": "none"}, "notes_on_the_results": {"notes": ["In 10²¹ V/m², Vzz comes out as −0.68 (asymmetry 0.00) at Pd. That isn't given as a value, since it changes much with the k-points.", "At Ga1, a coarser mesh of k-points changes the gradient by 12%.", "By Löwdin's projections, Ga2's p orbital along the axis of Vzz holds 0.79 electrons, and the two across it 0.78 each on average; Ga3's p orbital along the axis of Vzz holds 0.58 electrons, and the two across it 0.74 each on average; Ga4's p orbital along the axis of Vzz holds 0.77 electrons, and the two across it 0.59 each on average. These counts move charge from anions to cations, so they compare only between sites with like neighbours, and to about 0.03 electron. In our tests an imbalance of under 0.2 electron followed the gradient poorly.", "At Ca, a coarser mesh of k-points may change the gradient by up to a quarter, or by 0.04 × 10²¹ V/m² where it is small.", "Where the asymmetry is near 1, Vzz's sign and axis say little.", "The remaining notes are on the crystal's structure and ground state.", "The crystal's relaxation began in space group P4/nbm with 30 atoms in the primitive cell, and ended within 0.03 Å of the higher symmetry of space group P4/mmm."]}, "run_times": {"this_property": ["r²SCAN single point with electric field gradients (15 atoms, 676 k-points): 31 s on 16 vCPUs (Intel Xeon).", "r²SCAN single point with electric field gradients (15 atoms, 288 k-points): 39 s on 4 vCPUs (Intel Xeon).", "r²SCAN single point (15 atoms, 288 k-points): 1.9 min on 4 vCPUs (Intel Xeon).", "Together these used 18 vCPU-minutes."]}}